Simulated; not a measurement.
{"formula": "MgSnF4", "space_group": "C2", "property": "orbital make-up of the electronic states", "method": {"name": "r²SCAN+rVV10, with Löwdin's projections of the states", "program": "our DFT code", "known_error": "In our tests on 61 crystals, our DFT code and VASP agreed within 0.05 eV on a centre and 1 point on a share nine times in ten, but another choice of orbitals often changes a share by 10 to 60% of itself, and typically moves a centre by 0.1 eV, or by 0.3 for an early metal's d and 0.7 for a metal's p."}, "notes": ["Our DFT code projects the states on free atoms' orbitals, made orthogonal by Löwdin's method, and our own script averages over energy, so counts and shares are approximate.", "A shell's centre is the mean energy of the middle 80% of its filled states, over all its element's atoms, and its marks are the means around their 10% and 90% points. Its count includes its share of the bonds, so a formally empty shell has one too.", "What a shell has below the lowest energy that is counted, as in the 2s bands of N, O and F, is left out, so its count can be short.", "Energies are from the valence-band top, and states are counted down to −12 eV, or −17 for Sn 5s. A shell may have gaps between its marks, so its centre is a mean and needn't be a level. Weight in a distant band can pull a mark far out, and the centre too.", "The shares of the highest filled and the lowest empty state are means over any states that are degenerate with them. Those within 0.3 eV can differ, since a flatter band nearby can outweigh that state.", "The rest of the states lies in shells that aren't named, such as most elements' outer s, or in no orbital, as between the atoms. Most metals' empty p shells aren't projected on, so their neighbours' counts and shares take in part of that weight.", "These states are calculated without spin–orbit coupling, which would split Sn 5p.", "The remaining notes are on the crystal's structure and ground state.", "The gap of a halide in r²SCAN+rVV10 is typically 25 to 35% too narrow, by our tests."], "caution": "The crystal's structure or ground state is in some doubt; see the notes after the results.", "structure": {"cell": {"a": 13.095, "b": 5.43, "c": 4.891, "beta": 108.88}, "sites": [["Mg", "2a", 0, 0, 0], ["Mg", "2b", 0, 0.4643, 0.5], ["Sn", "4c", 0.2081, 0.8578, 0.7336], ["F", "4c", 0.0532, 0.7401, 0.7919], ["F", "4c", 0.0644, 0.2241, 0.795], ["F", "4c", 0.1385, 0.0166, 0.327], ["F", "4c", 0.1497, 0.538, 0.476]], "relaxed_in": "r²SCAN+rVV10", "starting_structure": "a calculated one from the Materials Project"}, "values": {"filled_shells": {"Sn 5s": {"electrons_per_atom": 1.7, "centre_eV": -3.47, "lower_mark_eV": -7.3, "upper_mark_eV": -0.3}, "Sn 5p": {"electrons_per_atom": 0.9, "centre_eV": -3.78, "lower_mark_eV": -5.7, "upper_mark_eV": -0.7}, "F 2p": {"electrons_per_atom": 5.7, "centre_eV": -4.02, "lower_mark_eV": -5.8, "upper_mark_eV": -2.7}}, "shares_within_0.3_eV_of_the_valence_band_top_percent": {"Sn 5s": 59, "F 2p": 28, "Sn 5p": 11, "the rest": 2}, "shares_within_0.3_eV_of_the_conduction_band_bottom_percent": {"Sn 5p": 76, "F 2p": 12, "Sn 5s": 2, "the rest": 9}, "shares_of_the_highest_filled_state_percent": {"Sn 5s": 61, "F 2p": 27, "Sn 5p": 12, "the rest": 1}, "shares_of_the_lowest_empty_state_percent": {"Sn 5p": 75, "F 2p": 13, "Sn 5s": 2, "the rest": 10}}, "ground_state": {"method": "r²SCAN+rVV10", "program": "our DFT code", "energy_above_hull_meV_per_atom": 45, "magnetic_order": "none"}, "notes_on_the_results": {"notes": ["The remaining notes are on the crystal's structure and ground state.", "Another structure of this formula, one from Alexandria in space group P-1, lies 23 meV per atom below the crystal."]}, "run_times": {"this_property": ["Our DFT code, r²SCAN+rVV10 single point with density of states (12 atoms, 150 k-points, 1,452-point k-mesh for the density of states): 34 s on 16 vCPUs (AMD EPYC)."]}}